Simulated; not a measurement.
{"formula": "ScAl7N8", "space_group": "Cm", "property": "a dopant's or impurity's charge states, levels and formation energy", "of": {"defect": "Ni on Al's site", "site": ["Al", "2a", 0.5068, 0, 0.0055]}, "series": ["Guests on Al's site in ScAl7N8 (Cm)", "Ni on Al's site in different crystals"], "results": {"r²SCAN": {"method": {"name": "r²SCAN supercell at one k-point, searched from several starting structures in PBEsol, corrected for its size, and set against HSE06's band edges, with the energies of the states that are stable or nearly so from a larger supercell of 128 atoms", "program": "VASP 6.6.1 for the supercells and the alignment of the band edges, and our DFT code for the host's permittivities, gap in HSE06 and competing phases, with our own scripts for the search, the relaxations and the size correction", "known_error": "As it's run here, against 45 measured levels of 3d metals on a site (19 in Si or Ge), this method was 0.21 eV off on average, or 17% of the gap (101% at worst), and mostly too high, where guessing mid-gap is 24% off. Any that it didn't find in the gap (8) count as at its edge. That missed our pass mark, since it often mistook the change from one guest to another. As it's run here, 30 levels of 3d metals were 0.19 eV from measured ones on average, or 22% of their mean depth, and mostly too high. Any that it didn't find in the gap (1) count as at its edge. The tests of the method as it's run here weren't blind: the calculation, and our rules for which values count, were refined after results on those cases had been seen, though nothing was fitted to them. With earlier builds and no larger supercell, a blind test passed our mark on 28 levels of Ti to Cu, nearly all in tetrahedral semiconductors, whose depths were 0.18 eV from measured ones on average (21% of the mean depth), though both in gaps of over 3.5 eV were 0.8 eV too high. Formation energies were checked only for 8 interstitial 3d metals in Si, and were 0.43 eV (16%) from measured ones on average, and mostly too low.", "formation_energies": "They are VASP's, all lowered by 0.10 eV, which is our DFT code's difference from it on single points at a charge of −1, each with its own elements. That is because VASP's PAW files here are lighter."}, "values": {"host_band_gap_in_HSE06_eV": 5.35, "stable_charges": [2, 1, 0, -1, -2, -3], "transition_levels": [{"charges": "+2/+1", "above_valence_band_eV": 0.4, "below_conduction_band_eV": 4.94}, {"charges": "+1/0", "above_valence_band_eV": 0.81, "below_conduction_band_eV": 4.54}, {"charges": "0/-1", "above_valence_band_eV": 2.48, "below_conduction_band_eV": 2.87}, {"charges": "-1/-2", "above_valence_band_eV": 4.46, "below_conduction_band_eV": 0.89}, {"charges": "-2/-3", "above_valence_band_eV": 5.31, "below_conduction_band_eV": 0.04}], "formation_energy_with_fermi_level_at_valence_band_top_eV": {"+4": 1.68, "+3": 1.64, "+2": 1.41, "+1": 1.81, "0": 2.62, "-1": 5.1, "-2": 9.56, "-3": 14.87}, "formation_energy_with_fermi_level_in_mid_gap_eV": 2.43, "growth_for_these_energies": {"favours_the_defect": "most", "chemical_potentials_from_elements_at_0_K_eV": {"Ni": 0.0, "Al": -2.23}, "in_equilibrium_with": ["the phases into which the crystal would decompose, in its place", "N₂ gas at 1000 K and 1 bar", "elemental Ni", "solid AlN from the Materials Project"]}, "unpaired_electrons": {"+2": null, "+1": null, "0": 3, "-1": 2, "-2": 1, "-3": 0}}, "bader_charges": {"method": "Bader's partition of r²SCAN's density in our DFT code, on VASP's structures and spins, in units of e. They are usually much smaller than formal charges.", "by_the_cell's_charge": {"+2": {"guest": 1.19, "atom_that_it_replaces": 2.5, "nearest_neighbours": [{"element": "N", "count": 4, "mean_charge": -1.83, "in_the_perfect_crystal": -2.42}]}, "+1": {"guest": 1.19, "atom_that_it_replaces": 2.5, "nearest_neighbours": [{"element": "N", "count": 4, "mean_charge": -1.97, "in_the_perfect_crystal": -2.42}]}, "0": {"guest": 1.18, "atom_that_it_replaces": 2.5, "nearest_neighbours": [{"element": "N", "count": 4, "mean_charge": -2.1, "in_the_perfect_crystal": -2.42}]}, "−1": {"guest": 1.01, "atom_that_it_replaces": 2.5, "nearest_neighbours": [{"element": "N", "count": 4, "mean_charge": -2.22, "in_the_perfect_crystal": -2.42}]}, "−2": {"guest": 0.57, "atom_that_it_replaces": 2.5, "nearest_neighbours": [{"element": "N", "count": 4, "mean_charge": -2.26, "in_the_perfect_crystal": -2.42}]}, "−3": {"guest": -0.01, "atom_that_it_replaces": 2.5, "nearest_neighbours": [{"element": "N", "count": 3, "mean_charge": -2.22, "in_the_perfect_crystal": -2.39}]}}}, "second_code": {"method": "Our DFT code repeated the stable states in r²SCAN as single points on VASP's structures and spins, with its own PAW files and its own energies of the elements. It then searched each for a lower electronic state, with the spin free and the atoms held. The structures, the band edges, any change in a larger supercell and any hydrogen-like estimate are taken from the first calculation, so those aren't checked.", "levels_above_valence_band": {"(+2/+1)": {"VASP_eV": 0.4, "dft_eV": 0.41, "difference_as_percent_of_the_gap": 0.2}, "(+1/0)": {"VASP_eV": 0.81, "dft_eV": 0.8, "difference_as_percent_of_the_gap": -0.2}, "(0/−1)": {"VASP_eV": 2.48, "dft_eV": 2.48, "difference_as_percent_of_the_gap": 0.1}, "(−1/−2)": {"VASP_eV": 4.46, "dft_eV": 4.5, "difference_as_percent_of_the_gap": 0.7}, "(−2/−3)": {"VASP_eV": 5.31, "dft_eV": 5.34, "difference_as_percent_of_the_gap": 0.7}}, "formation_energy_from_the_elements_in_mid_gap": {"VASP_eV": 4.75, "dft_eV": 4.65, "difference_as_percent": -2.1}, "search_by_charge": {"+2": "It found no state more than 0.05 eV lower.", "+1": "It found no state more than 0.05 eV lower.", "0": "It found no state more than 0.05 eV lower.", "−1": "It found no state more than 0.05 eV lower.", "−2": "It found no state more than 0.05 eV lower.", "−3": "It found no state more than 0.05 eV lower."}}, "g0w0": {"method": "Our DFT code ran G₀W₀ from r²SCAN, without spin–orbit coupling, on the host's own cell, with a k-mesh of 3×3×3, and on the defect's closed shells, with the supercell's 64 sites and one k-point. A closed shell's quasiparticle gives the level with the atoms held, and our own code corrects that for the cell's size, taking its charge as a point. VASP's energy of the relaxation that follows is added where an electron leaves, and subtracted where one arrives. A level that takes several electrons at once is the mean of its steps. These levels weren't converged in the cell's size or checked against measurements, and a d or f level can depend strongly on the functional from which G₀W₀ starts.", "host's_gap_eV": 5.98, "levels": {"(−2/−3)": {"r²SCAN's_level_as_percent_of_HSE06's_gap": 99, "G₀W₀'s_level_above_its_valence_band_eV": 5.84, "as_percent_of_its_gap": 98, "steps": [{"from_charge": -3, "to_charge": -2, "G₀W₀'s_level_with_the_atoms_held_eV": 4.91, "r²SCAN's_relaxation_energy_eV": 0.95, "change_in_a_larger_supercell_eV": -0.02}]}}}}, "HSE06": {"method": {"name": "HSE06 supercell at one k-point, with the atoms relaxed from where r²SCAN left them after a search in PBEsol, and also from where the other hybrid did, and corrected for its size, with r²SCAN's changes of energy in a larger supercell of 128 atoms", "program": "Our DFT code, after the semilocal runs in VASP 6.6.1, with our own scripts for the search, the relaxations and the size correction", "known_error": "As it's run here, against 45 measured levels of 3d metals on a site (19 in Si or Ge), this method was 0.18 eV off on average, or 16% of the gap (101% at worst), where guessing mid-gap is 24% off. Any that it didn't find in the gap (7) count as at its edge. That missed our pass mark, since it often mistook the change from one guest to another. As it's run here, 30 levels of 3d metals were 0.18 eV from measured ones on average, or 21% of their mean depth. Any that it didn't find in the gap (5) count as at its edge. The tests of the method as it's run here weren't blind: the calculation, and our rules for which values count, were refined after results on those cases had been seen, though nothing was fitted to them."}, "values": {"host_band_gap_eV": 5.35, "stable_charges": [3, 1, 0, -1, -2], "transition_levels": [{"charges": "+3/+1", "above_valence_band_eV": 0.14, "below_conduction_band_eV": 5.2}, {"charges": "+1/0", "above_valence_band_eV": 0.32, "below_conduction_band_eV": 5.03}, {"charges": "0/-1", "above_valence_band_eV": 2.04, "below_conduction_band_eV": 3.3}, {"charges": "-1/-2", "above_valence_band_eV": 4.48, "below_conduction_band_eV": 0.86}], "capture_of_a_carrier": {"charge_before": 0, "captures": "electron", "zero_phonon_line_eV": 3.3, "relaxation_energy_eV": 0.7, "mean_phonon_energy_meV": 84, "huang_rhys_factor": 8.4, "classical_barrier_to_nonradiative_capture_eV": 2.39, "emission_peak_if_radiative_eV": 2.6, "emission_width_at_300_K_eV": 0.6}}}, "DD-RSH-CAM": {"method": {"name": "DD-RSH-CAM supercell at one k-point, with the atoms relaxed from where r²SCAN left them after a search in PBEsol, and also from where the other hybrid did, and corrected for its size, with r²SCAN's changes of energy in a larger supercell of 128 atoms", "program": "Our DFT code, after the semilocal runs in VASP 6.6.1, with our own scripts for the search, the relaxations and the size correction", "known_error": "As it's run here, against 42 measured levels of 3d metals on a site (19 in Si or Ge), this method was 0.23 eV off on average, or 19% of the gap (89% at worst), where guessing mid-gap is 24% off. Any that it didn't find in the gap (7) count as at its edge. That missed our pass mark, since it often mistook the change from one guest to another. It gave no value for 3 more. As it's run here, 27 levels of 3d metals were 0.44 eV from measured ones on average, or 51% of their mean depth. We count that as a miss. Any that it didn't find in the gap (7) count as at its edge. It gave no value for 3 more, which may be the harder ones. The tests of the method as it's run here weren't blind: the calculation, and our rules for which values count, were refined after results on those cases had been seen, though nothing was fitted to them."}, "values": {"host_band_gap_eV": 6.0, "stable_charges": [4, 1, 0, -1], "further_charges_may_be_stable": true, "transition_levels": [{"charges": "+4/+1", "above_valence_band_eV": 0.57, "below_conduction_band_eV": 5.43}, {"charges": "+1/0", "above_valence_band_eV": 0.74, "below_conduction_band_eV": 5.27}, {"charges": "0/-1", "above_valence_band_eV": 2.1, "below_conduction_band_eV": 3.91}], "capture_of_a_carrier": {"charge_before": 0, "captures": "electron", "zero_phonon_line_eV": 3.91, "relaxation_energy_eV": 0.85, "mean_phonon_energy_meV": 84, "huang_rhys_factor": 10.1, "classical_barrier_to_nonradiative_capture_eV": 2.75, "emission_peak_if_radiative_eV": 3.06, "emission_width_at_300_K_eV": 0.66}}}}, "formation_energy_from_the_elements_in_mid_gap": {"about": "The guest comes from its element at 0 K, and any atom that it replaces returns to its own, so no compound limits their chemical potentials. The Fermi level is in the middle of HSE06's gap, and each method has its own lowest charge there. The elements have r²SCAN's structures and magnetic orders in each method, but for weak moments and moves worth under 0.05 eV, and any change that r²SCAN found in a larger supercell is added in each. Unless it's noted otherwise, the r²SCAN and rev-vdW-DF2 values are VASP's, shifted by our DFT code's difference from it on single points in r²SCAN. The HSE06 value comes from the same code and supercells as its levels, with no dispersion forces. The rev-vdW-DF2 value comes from single points in VASP on r²SCAN's structures and spins, at each charge within 0.5 eV of the lowest in r²SCAN. HSE06's and rev-vdW-DF2's formation energies haven't been checked against measurements. HSE06's value rests on elemental Ni, and a hybrid is poorly suited to a magnetic metal.", "r²SCAN": {"program": "VASP, shifted towards our DFT code", "charge": -1, "energy_eV": 4.65}, "HSE06": {"program": "our DFT code", "charge": -1, "energy_eV": 3.85, "by_charge_with_fermi_level_at_valence_band_top_eV": {"+3": 3.87, "+1": 4.16, "0": 4.47, "−1": 6.52, "−2": 11.0}}, "rev-vdW-DF2": {"program": "VASP, shifted towards our DFT code", "charge": -1, "energy_eV": 5.08}, "agreement": {"on_the_sign": "they agree", "spread_eV": 1.23, "spread_as_percent_of_the_mean_size": 27}}, "explaining_quantities": {"about": "These are for the first supercell, and the charges that came out stable, except those whose energy is only an estimate. Each functional relaxes from the last one's structure, and stops once it's predicted to gain under 8 meV more (16 in r²SCAN, after its first step), so distances may be a few hundredths of an Å off its own minimum, or still the last one's. One k-point can split bonds that should be equal, by as much as 6% for a soft centre in a narrow gap, and so a splitting of that size doesn't show a real distortion. A guest's move off its site may be false too. Orbitals are Kohn–Sham ones at the supercell's one k-point, which misses the band edges, and count from that functional's own valence-band top with no correction for the cell's charge, so they aren't transition levels. The nearest atoms needn't all be bonded.", "host_band_edges_on_r²SCAN's_structure_with_the_mean_potentials_aligned": {"r²SCAN": {"valence_band_top_eV": 0.0, "conduction_band_bottom_eV": 4.67}, "HSE06": {"valence_band_top_eV": -0.62, "conduction_band_bottom_eV": 4.72}}, "host_static_permittivity_in_r²SCAN_principal_values": [8.4, 8.5, 10.1], "r²SCAN": {"moments_and_shares": "within VASP's atomic spheres", "nearest_atoms_of_the_replaced_atom_Å": {"N": [1.87, 1.87, 1.93, 1.95]}, "by_charge": {"+2": {"is_settled": false, "nearest_atoms_Å": {"N": [1.81, 1.81, 1.91, 1.96]}, "guest_off_its_site_Å": 0.08, "largest_move_of_a_host_atom_Å": 0.11, "the_cell's_moment_μB": 1, "moment_on_the_guest_μB": 0.67, "highest_filled_orbital": {"eV": -0.01, "percent_on_the_guest": 18}, "lowest_empty_orbital": {"eV": 0.5, "percent_on_the_guest": 38}}, "+1": {"is_settled": false, "nearest_atoms_Å": {"N": [1.88, 1.88, 1.95, 1.98]}, "guest_off_its_site_Å": 0.1, "largest_move_of_a_host_atom_Å": 0.09, "the_cell's_moment_μB": 2, "moment_on_the_guest_μB": 1.35, "highest_filled_orbital": {"eV": 0.24, "percent_on_the_guest": 31}, "lowest_empty_orbital": {"eV": 0.59, "percent_on_the_guest": 33}}, "0": {"no_atom_moved_in_this_functional": true, "nearest_atoms_Å": {"N": [1.9, 1.9, 1.98, 2.01]}, "guest_off_its_site_Å": 0.01, "largest_move_of_a_host_atom_Å": 0.07, "the_cell's_moment_μB": 3, "moment_on_the_guest_μB": 1.76, "highest_filled_orbital": {"eV": 0.37, "percent_on_the_guest": 30}, "lowest_empty_orbital": {"eV": 1.84, "percent_on_the_guest": 70}}, "-1": {"nearest_atoms_Å": {"N": [2.0, 2.0, 2.03, 2.11]}, "guest_off_its_site_Å": 0.08, "largest_move_of_a_host_atom_Å": 0.18, "the_cell's_moment_μB": 2, "moment_on_the_guest_μB": 1.55, "highest_filled_orbital": {"eV": 1.47, "percent_on_the_guest": 67}, "lowest_empty_orbital": {"eV": 2.96, "percent_on_the_guest": 79}}, "-2": {"nearest_atoms_Å": {"N": [2.07, 2.11, 2.11, 2.12]}, "guest_off_its_site_Å": 0.16, "largest_move_of_a_host_atom_Å": 0.28, "the_cell's_moment_μB": 1, "moment_on_the_guest_μB": 0.98, "highest_filled_orbital": {"eV": 2.95, "percent_on_the_guest": 85}, "lowest_empty_orbital": {"eV": 4.11, "percent_on_the_guest": 90}}, "-3": {"nearest_atoms_Å": {"N": [1.96, 2.02, 2.2], "Al": [2.49]}, "guest_off_its_site_Å": 0.58, "the_cell's_moment_μB": 0, "highest_filled_orbital": {"eV": 3.1, "percent_on_the_guest": 87}, "lowest_empty_orbital": {"eV": 5.31, "percent_on_the_guest": 2}}}}, "HSE06": {"moments_and_shares": "Hirshfeld's and Voronoi's, in our DFT code", "nearest_atoms_of_the_replaced_atom_Å": {"N": [1.88, 1.88, 1.93, 1.96]}, "by_charge": {"+3": {"nearest_atoms_Å": {"N": [1.73, 1.86, 1.9, 2.18]}, "guest_off_its_site_Å": 0.73, "largest_move_of_a_host_atom_Å": 1.89, "the_cell's_moment_μB": 0, "moment_on_the_guest_μB": 0.93, "highest_filled_orbital": {"eV": 0.29, "percent_on_the_guest": 14}, "lowest_empty_orbital": {"eV": 2.98, "percent_on_the_guest": 9}}, "+1": {"nearest_atoms_Å": {"N": [1.87, 1.87, 1.94, 2.02]}, "guest_off_its_site_Å": 0.1, "largest_move_of_a_host_atom_Å": 0.07, "the_cell's_moment_μB": 2, "moment_on_the_guest_μB": 1.72, "highest_filled_orbital": {"eV": -0.06, "percent_on_the_guest": 4}, "lowest_empty_orbital": {"eV": 1.12, "percent_on_the_guest": 14}}, "0": {"nearest_atoms_Å": {"N": [1.9, 1.9, 1.98, 2.02]}, "guest_off_its_site_Å": 0.01, "largest_move_of_a_host_atom_Å": 0.07, "the_cell's_moment_μB": 3, "moment_on_the_guest_μB": 1.96, "highest_filled_orbital": {"eV": 0.16, "percent_on_the_guest": 7}, "lowest_empty_orbital": {"eV": 2.98, "percent_on_the_guest": 54}}, "-1": {"nearest_atoms_Å": {"N": [2.0, 2.0, 2.04, 2.12]}, "guest_off_its_site_Å": 0.06, "largest_move_of_a_host_atom_Å": 0.17, "the_cell's_moment_μB": 2, "moment_on_the_guest_μB": 1.68, "highest_filled_orbital": {"eV": 0.86, "percent_on_the_guest": 37}, "lowest_empty_orbital": {"eV": 4.42, "percent_on_the_guest": 67}}, "-2": {"nearest_atoms_Å": {"N": [2.08, 2.13, 2.13, 2.14]}, "guest_off_its_site_Å": 0.16, "largest_move_of_a_host_atom_Å": 0.3, "the_cell's_moment_μB": 1, "moment_on_the_guest_μB": 0.98, "highest_filled_orbital": {"eV": 2.57, "percent_on_the_guest": 69}, "lowest_empty_orbital": {"eV": 6.15, "percent_on_the_guest": 22}}}}, "DD-RSH-CAM": {"moments_and_shares": "Hirshfeld's and Voronoi's, in our DFT code", "nearest_atoms_of_the_replaced_atom_Å": {"N": [1.87, 1.87, 1.94, 1.96]}, "by_charge": {"+4": {"nearest_atoms_Å": {"N": [1.88, 1.92, 1.95, 2.13]}, "guest_off_its_site_Å": 0.82, "largest_move_of_a_host_atom_Å": 2.0, "the_cell's_moment_μB": 1, "moment_on_the_guest_μB": 1.69, "highest_filled_orbital": {"eV": 0.06, "percent_on_the_guest": 8}, "lowest_empty_orbital": {"eV": 3.43, "percent_on_the_guest": 6}}, "+1": {"nearest_atoms_Å": {"N": [1.85, 1.85, 1.92, 2.19]}, "guest_off_its_site_Å": 0.64, "largest_move_of_a_host_atom_Å": 0.28, "the_cell's_moment_μB": 2, "moment_on_the_guest_μB": 2.19, "highest_filled_orbital": {"eV": -0.13, "percent_on_the_guest": 1}, "lowest_empty_orbital": {"eV": 3.06, "percent_on_the_guest": 3}}, "0": {"nearest_atoms_Å": {"N": [1.9, 1.9, 1.98, 2.01]}, "guest_off_its_site_Å": 0.01, "largest_move_of_a_host_atom_Å": 0.05, "the_cell's_moment_μB": 3, "moment_on_the_guest_μB": 2.29, "highest_filled_orbital": {"eV": 0.02, "percent_on_the_guest": 2}, "lowest_empty_orbital": {"eV": 4.41, "percent_on_the_guest": 59}}, "-1": {"nearest_atoms_Å": {"N": [2.02, 2.02, 2.07, 2.14]}, "guest_off_its_site_Å": 0.04, "largest_move_of_a_host_atom_Å": 0.18, "the_cell's_moment_μB": 2, "moment_on_the_guest_μB": 1.84, "highest_filled_orbital": {"eV": 0.39, "percent_on_the_guest": 15}, "lowest_empty_orbital": {"eV": 6.73, "percent_on_the_guest": 40}}}}}, "structure": {"host": {"relaxed_in": "r²SCAN", "relaxed_by": "our DFT code", "cell": {"a": 10.037, "b": 6.322, "c": 7.426, "beta": 132.42}, "sites": [["Sc", "2a", 0, 0, 0], ["Al", "2a", 0.0914, 0, 0.6677], ["Al", "2a", 0.5068, 0, 0.0055], ["Al", "2a", 0.5827, 0, 0.6645], ["Al", "4b", 0.2545, 0.253, 0.5017], ["Al", "4b", 0.3413, 0.2476, 0.1728], ["N", "2a", 0.2063, 0, 1.0004], ["N", "2a", 0.2828, 0, 0.6684], ["N", "2a", 0.7005, 0, 0.0034], ["N", "2a", 0.7621, 0, 0.6476], ["N", "4b", 0.0329, 0.2643, 0.1804], ["N", "4b", 0.4455, 0.2523, 0.5034]], "starting_structure": "an ordered model of a disordered alloy, made by putting other elements into a structure from the Materials Project or the Crystallography Open Database and relaxing it with the learned potential PET-OMat"}, "defect_in_r²SCAN": {"supercell_vectors_Å": [[-5.012, 6.322, 5.48], [5.012, 6.322, -5.48], [-5.026, 6.322, -5.484]], "the_16_nearest_atoms_from_the_guest_by_charge_Å": {"+2, not settled": [["N", -0.53, -1.39, 1.04], ["N", -0.53, 1.39, 1.04], ["N", -0.45, 0.0, -1.86], ["N", 1.96, 0.0, 0.01], ["N", -2.88, 0.0, -0.01], ["Al", -2.42, 0.0, -1.84], ["Al", -2.47, 1.55, 0.96], ["Al", -2.47, -1.54, 0.96], ["Al", 2.51, 0.0, -1.88], ["Sc", 0.02, -3.14, 0.0], ["Sc", 0.02, 3.14, 0.0], ["Al", 2.57, -1.63, 0.97], ["Al", 2.57, 1.63, 0.97], ["Al", 0.1, 1.65, -2.75], ["Al", 0.1, -1.64, -2.75], ["Al", 0.11, -1.54, 2.83]], "+1, not settled": [["N", -0.5, -1.5, 1.02], ["N", -0.5, 1.5, 1.02], ["N", -0.43, 0.0, -1.9], ["N", 1.98, 0.0, 0.0], ["N", -2.8, 0.0, -0.01], ["Al", -2.37, 0.0, -1.85], ["Al", -2.4, 1.57, 0.95], ["Al", -2.4, -1.57, 0.95], ["Al", 2.53, 0.0, -1.88], ["Sc", 0.06, 3.17, -0.01], ["Sc", 0.06, -3.17, -0.01], ["Al", 0.12, -1.56, 2.79], ["Al", 0.12, 1.56, 2.79], ["Al", 2.59, -1.62, 0.95], ["Al", 2.59, 1.61, 0.95], ["Al", 0.11, 1.63, -2.76]], "0": [["N", -0.65, -1.48, 0.99], ["N", -0.65, 1.48, 0.99], ["N", -0.58, 0.0, -1.9], ["N", 2.01, 0.0, -0.01], ["N", -3.03, 0.0, -0.03], ["Al", 2.45, 0.0, -1.87], ["Al", -2.49, 0.0, -1.84], ["Al", -2.54, 1.55, 0.92], ["Al", -2.54, -1.55, 0.92], ["Al", 2.51, -1.6, 0.93], ["Al", 2.51, 1.6, 0.93], ["Sc", -0.05, -3.14, -0.02], ["Sc", -0.05, 3.14, -0.02], ["Al", 0.0, -1.55, 2.74], ["Al", 0.0, 1.55, 2.74], ["Al", -0.01, 1.61, -2.76]], "-1": [["N", -0.64, 1.53, 1.11], ["N", -0.64, -1.53, 1.11], ["N", -0.58, 0.0, -1.95], ["N", 2.11, 0.0, 0.06], ["N", -2.99, 0.0, 0.03], ["Al", -2.46, 0.0, -1.8], ["Al", 2.49, 0.0, -1.79], ["Al", -2.49, 1.55, 1.0], ["Al", -2.49, -1.55, 1.0], ["Sc", -0.03, -3.11, 0.06], ["Sc", -0.03, 3.11, 0.06], ["Al", 0.0, 1.6, -2.72], ["Al", 0.01, -1.6, -2.72], ["Al", 2.55, -1.58, 0.99], ["Al", 2.55, 1.58, 1.0], ["Al", 0.02, -1.56, 2.81]], "-2": [["N", -0.73, 0.0, -1.93], ["N", -0.81, -1.54, 1.19], ["N", -0.81, 1.54, 1.19], ["N", 2.12, 0.0, 0.09], ["Al", 2.36, 0.0, -1.76], ["Sc", -0.15, -3.04, 0.09], ["Sc", -0.15, 3.04, 0.09], ["Al", 2.43, -1.58, 1.03], ["Al", 2.43, 1.58, 1.03], ["Al", -0.13, 1.59, -2.65], ["Al", -0.13, -1.59, -2.65], ["Al", -2.59, 0.0, -1.74], ["N", -3.17, 0.0, 0.07], ["Al", -2.63, 1.55, 1.04], ["Al", -2.63, -1.54, 1.04], ["Al", -0.13, -1.56, 2.86]], "-3": [["N", -1.25, -1.3, 0.78], ["N", 1.96, 0.3, -0.38], ["N", -1.12, 1.75, 0.72], ["Al", 2.03, -1.32, 0.58], ["N", -1.07, 0.25, -2.41], ["Al", -0.42, -1.28, 2.39], ["Sc", -0.41, -2.71, -0.34], ["Al", 2.13, 1.85, 0.61], ["Al", -0.43, 1.77, 2.39], ["Al", 2.06, 0.25, -2.23], ["N", 1.5, -1.33, 2.46], ["Sc", -0.46, 3.26, -0.34], ["Al", -3.04, -1.29, 0.6], ["Al", -0.45, -1.33, -3.07], ["N", 1.5, 1.82, 2.43], ["N", 1.68, -2.94, -0.36]]}}}, "notes": {"on all the methods": ["Charges from +5 to −3 were calculated, in a supercell of 64 atoms whose images lie 9.8 Å apart. There, at one mean-value k-point, away from Γ, VASP relaxed 244 defect structures with PBEsol, and then, with r²SCAN, the best at each charge that the defect held. A relaxation stops, often at its first step in the second functional, once it is predicted to gain under 4 meV more in the first or 8 meV in the second (16 after its first step), and that gain is counted. One that runs out of steps may have up to 50 meV left. The size correction (after Kumagai and Oba) uses a static permittivity of 8.4 to 10.1 by axis. Of the structures in PBEsol, 72 began from random distortions on the reported site, at charges of +4, +3, +2, +1, 0, −1, −2 and −3, and twelve of these came to no usable end. Where PBEsol left other forms near the best there, the lowest few were relaxed in r²SCAN too. Last, six in PBEsol began from the best structure of a nearby charge. That stage, with its finds carried to nearby charges, lowered the first supercell's own state by 0.09 eV at −3. Since the first supercell's size can decide between close structures, seven more of them, at charges of +1, −2 and −3, were relaxed in r²SCAN in a larger one too. No clearly lower state came of that. Afterwards the best structure on the reported site was relaxed again in r²SCAN with another net moment: 2 μB at +5. Such starting structures were picked by the spins that a hybrid or a second code had found in a first pass, by close d orbitals, or by the next charge's new spin. That gave a lower state, in the first supercell by 0.23 eV at +5 (from 0 to 2 μB). Each of three sites of Al had its own search through the charges. The numbers here are for the site Al2, on which the defect costs least in r²SCAN, to within 0.05 eV, at a charge of 0. Of the five sites that Al has, only three were calculated.", "The levels on the other sites are only for information, and are from r²SCAN's energies in the first supercell, counted from HSE06's valence-band top.", "Only the nearest neighbours are listed, so longer bonds may be left out.", "An element's sites are numbered in the order in which the structure lists them.", "Every value leaves out spin–orbit coupling, which in r²SCAN hardly changes the host's gap.", "The host was relaxed with its symmetry kept. On a coarser k-mesh that both codes took, VASP's gap with the supercell's PAW files differs from our DFT code's in HSE06 by −0.011 eV (−0.2%), and in DD-RSH-CAM by −0.051 eV (−0.8%). The conduction-band bottom is set by our DFT code's gap, so depths below it from VASP's cells would change by as much against VASP's own.", "DD-RSH-CAM's share of exact exchange comes from the electronic permittivity in r²SCAN, and wasn't made self-consistent. Fitted to the screening in the random-phase approximation on r²SCAN's bands, its inverse range is 1.42 Å⁻¹.", "The search can still miss a lower structure. In 91 settled defects of a random sample, twelve further random starting structures at each charge that they held lowered the least energy at some Fermi level by over 0.1 eV in 11, in r²SCAN's first supercell. The median of those falls was 0.4 eV (17% of the gap), and the largest 1.9 eV. Counting unstable charges too, 27 of 424 states fell by over 0.1 eV. This record's values include no such further random structures.", "At a charge of −3, the stage with random starts replaced the search's earlier state, for a gain of under 0.5 eV. That earlier state may not have gone on to any larger supercell or hybrid, where it could be the lower. ", "To scale any error here, 0.1 eV is 1.9% of this crystal's gap in HSE06. The tests and other runs of ours that the methods' notes cite mostly used earlier builds of the programs."], "on r²SCAN": ["Aligned by the mean electrostatic potential, HSE06's valence-band top lies 0.62 eV below r²SCAN's, and its conduction-band bottom 0.05 eV above r²SCAN's, whose gap is 4.67 eV with the supercell's settings. Unless it is said below, a deep level stays put while those edges move, so its depth changes by that edge's shift.", "With r²SCAN, VASP also relaxed the states that are stable or nearly so in a larger supercell, of 128 atoms whose images lie 11.9 Å apart, and corrected them likewise. That changed their energies by +0.04 eV at +4, +0.11 eV at +3, −0.03 eV at +2, 0.00 eV at +1, −0.02 eV at 0, +0.02 eV at −1, +0.30 eV at −2 and +0.28 eV at −3. The results include those changes, while the structures and the relaxation that follows a capture are the first cell's. Any other charge takes the change of the nearest one that was repeated. Counting from the valence-band top, the first cell alone gave (+2/+1) at 0.38 eV; (+1/0) at 0.84 eV; (0/−1) at 2.43 eV; (−1/−2) at 4.18 eV; (−2/−3) at 5.33 eV. A still larger cell might move (−1/−2) by up to as much again, either way.", "At a charge of −1, with two unpaired electrons and 85% of the atoms' spin on one Ni, it has 4 N at 2.00 to 2.11 Å, where Al had 4 N at 1.87 to 1.95 Å. At a charge of −2, with one unpaired electron and 90% of the atoms' spin on one Ni, it has 4 N at 2.07 to 2.12 Å, where Al had 4 N at 1.87 to 1.95 Å. At a charge of 0, with three unpaired electrons and 68% of the atoms' spin on one Ni, it has 4 N at 1.90 to 2.01 Å, where Al had 4 N at 1.87 to 1.95 Å. At a charge of +1, with two unpaired electrons and 63% of the atoms' spin on one Ni, it has 4 N at 1.88 to 1.98 Å, where Al had 4 N at 1.87 to 1.95 Å. At a charge of −3, it has 3 N at 1.96 to 2.20 Å, where Al had 4 N at 1.87 to 1.95 Å (of which 1 N is now 2.64 Å away), and lies 0.6 Å off the site.", "At a charge of +3 it or the atoms near it can rearrange, but the best such structure that was found misses being stable by 0.23 eV where it comes nearest: it has 3 N at 1.67 to 1.90 Å, where Al had 4 N at 1.87 to 1.95 Å (of which 1 N is now 2.77 Å away), and lies 0.7 Å off the site, and one N atom has moved 1.9 Å off its site, and two N have formed a bond of 1.35 Å.", "These energies put the crystal 84 meV per atom above its competing phases of other formulas, so it is taken as level with them, which narrows the chemical potentials' range or fixes them.", "Of that relaxation, 0.23 eV is the correction for the cell's size, mostly for the ions' polarisation beyond it. The motion and its forces are only those within the cell. By the forces that set off that motion, the phonons' mean energy is 80 meV, and so the Huang–Rhys factor is 7.8. That makes the band 0.53 eV wide at half its height in the cold, and 0.55 eV at 300 K. The two states' parabolas cross 2.0 eV up, which is the classical barrier to capture without light. Any error in HSE06's gap passes into these energies. Stiff modes rule the phonons' mean energy, so the Huang–Rhys factor is a lower bound. This isn't the light of a transition within Ni's own d or f shells, which wasn't calculated. In our tests of an earlier version of this method in GaN, emission peaks were 0.15 to 0.9 eV too low, or 4 to 26% of its gap.", "Where Ni has a partly filled d or f shell, its levels are less sure, since r²SCAN misplaces such a shell. The spin isn't settled, since in the first supercell, with three unpaired electrons the charge of +2 lies only about 0.10 eV higher than with one; and with four unpaired electrons the charge of +1 lies only about 0.01 eV higher than with two. That near the conduction-band bottom, and at so high a charge, (−2/−3) may not lie in the gap at all, given the error of the correction for the cell's size.", "With the Fermi level at the valence-band top, the formation energy is 2.42 eV at a charge of +5. By these runs that charge is never stable, and in a larger cell the defect may not keep it.", "N₂ is taken as no richer than at 1000 K and 1 bar, and all else is at 0 K. With the Fermi level less than 0.57 eV below the conduction-band bottom its energy is below zero, so it would form until it had pushed the Fermi level back. No growth is in equilibrium with so unstable a crystal. ", "At a charge of +4, where it isn't stable, the last carriers may be the band's own, which only so small a cell holds near the defect. The size correction reaches 3.3 eV in the first supercell, so the energy at a charge of +4, +3 and −3 is less sure. The level (+2/+1) lies inside r²SCAN's own valence band, and would leave the gap if it moved with that edge to HSE06's. The level (−2/−3) lies inside r²SCAN's own conduction band, and would leave the gap if it moved with that edge to HSE06's. By this method, the last hole at a charge of +2 is bound hardly more deeply, if at all, than one that traps itself in the perfect crystal, which gains 0.40 eV with its self-interaction avoided. So it may belong or pass to the host, and that charge may not be stable. Its structure at a charge of +2 isn't described here, and may differ by bonds that are broken or made. HSE06 often makes so wide a gap too narrow, by a few tenths of an eV or, in the widest, by over 2 eV, so levels may lie further from one edge or both than is given, and one just inside the true gap may be missed. The edges' error also passes into the formation energies of charged states, and of those with a shallow or localised carrier.", "The chemical potentials rest on energies at 0 K in r²SCAN, by our DFT code, of the elements, the host and any competing phases, each relaxed within its symmetry and searched for lower magnetic states in small cells. Those phases were picked from lists of known and predicted crystals by earlier calculations and learned potentials' estimates, so one may have been missed. Unmeasured cells that seem to be only the host with a little of the guest weren't counted."], "on HSE06": ["Our DFT code then relaxed the perfect cell and 16 of the defect's structures in HSE06, on the same lattice. The perfect cell's atoms moved by up to 0.01 Å, which gained 0.01 eV, and the defect's structures were given the same moves beforehand. The valence-band top and the gap of 5.35 eV are HSE06's by our DFT code for the crystal's own cell, whose atoms were relaxed likewise, but on a k-mesh and with its symmetry kept. That hardly changed the gap.", "At each structure's end our DFT code searched for a lower electronic state, with the net spin free. The atoms were held in that search, so it can miss a state that is lower only once they have moved. At a charge of +3 the state that counts is that search's, with opposed moments and no net spin, and lies 0.17 eV below the state with no net spin from which the search began, which is part of its gain on relaxing.", "At a charge of +5 the defect was also relaxed from the structure and spin that it has in DD-RSH-CAM, which gave the state that counts, whose gain on relaxing is from there. At a charge of +2 the defect was also relaxed from the structure and spin that it has in DD-RSH-CAM, which gave no clearly lower state that it holds tightly. At a charge of +1 the defect was also relaxed from the structure and spin that it has in DD-RSH-CAM, which gave no clearly lower state that it holds tightly.", "With r²SCAN, VASP also relaxed the states that are stable or nearly so in a larger supercell, of 128 atoms whose images lie 11.9 Å apart, and corrected them likewise. That changed their energies by +0.04 eV at +4, +0.11 eV at +3, −0.03 eV at +2, 0.00 eV at +1, −0.02 eV at 0, +0.02 eV at −1, +0.30 eV at −2 and +0.28 eV at −3. HSE06 wasn't run in that cell, and its energies at those charges are given the same changes. A still larger cell might move a level by up to as much again, either way. Any other charge takes the change of the nearest one that was repeated.", "As the Fermi level rises through the gap, the defect's charge goes from +3 to +1, then 0, then −1, then −2. (+3/+1) lies 0.14 eV above the valence-band top and 5.20 eV below the conduction-band bottom.", "Counting from the valence-band top, the study from r²SCAN's energies, in the same gap, has (+2/+1) at 0.40 eV; (+1/0) at 0.81 eV; (0/−1) at 2.48 eV; (−1/−2) at 4.46 eV; (−2/−3) at 5.31 eV.", "At a charge of −1, with two unpaired electrons and 84% of the atoms' spin on one Ni, it has 4 N at 2.00 to 2.12 Å, where Al had 4 N at 1.88 to 1.95 Å. At a charge of 0, with three unpaired electrons and 65% of the atoms' spin on one Ni, it has 4 N at 1.90 to 2.02 Å, where Al had 4 N at 1.88 to 1.95 Å. At a charge of −2, with one unpaired electron and 90% of the atoms' spin on one Ni, it has 4 N at 2.08 to 2.14 Å, where Al had 4 N at 1.88 to 1.95 Å. At a charge of +1, with two unpaired electrons and 59% of the atoms' spin on one Ni, it has 4 N at 1.87 to 2.02 Å, where Al had 4 N at 1.88 to 1.95 Å. At a charge of +3, it has 3 N at 1.73 to 1.90 Å, where Al had 4 N at 1.88 to 1.95 Å (of which 1 N is now 2.81 Å away), and lies 0.7 Å off the site, and one N atom has moved 1.9 Å off its site, and two N have formed a bond of 1.31 Å.", "At a charge of −3 it can rearrange, but the best such structure that was found misses being stable by 0.46 eV where it comes nearest: it has 3 N at 1.93 to 2.31 Å, where Al had 4 N at 1.88 to 1.95 Å (of which 1 N is now 2.74 Å away), and lies 0.7 Å off the site.", "The defect's own relaxation in HSE06 gained 0.20 eV at +5, 0.28 eV at +4, 0.26 eV at +3, 0.02 eV at +2, 0.03 eV at +1, 0.01 eV at 0, 0.01 eV at −1, 0.02 eV at −2 and 0.05 eV at −3.", "At a charge of 0 the defect can capture an electron from the conduction-band bottom, which frees 3.30 eV. The atoms then move, by 1.0 amu^½ Å in mass-weighted distance, and give 0.70 eV to phonons, so the emission peaks at 2.60 eV. Of that relaxation, 0.25 eV is the correction for the cell's size, mostly for the ions' polarisation beyond it. The motion and its forces are only those within the cell. By the forces that set off that motion, the phonons' mean energy is 84 meV, and so the Huang–Rhys factor is 8.4. That makes the band 0.57 eV wide at half its height in the cold, and 0.60 eV at 300 K. The two states' parabolas cross 2.4 eV up, which is the classical barrier to capture without light. Any error in HSE06's gap passes into these energies. Stiff modes rule the phonons' mean energy, so the Huang–Rhys factor is a lower bound. This isn't the light of a transition within Ni's own d or f shells, which wasn't calculated. This hybrid's light, as it's calculated here, wasn't checked against measurement.", "Where Ni has a partly filled d or f shell, its levels are less sure, since its starting structures and spins come from semilocal functionals, and a hybrid too can misplace such a shell. That near the valence-band top, and at so high a charge, (+3/+1) may not lie in the gap at all, given the error of the correction for the cell's size.", "In the study in r²SCAN, the last hole at a charge of +3 is bound hardly more deeply, if at all, than one that traps itself in the perfect crystal, which gains 0.40 eV with its self-interaction avoided. So it may belong or pass to the host, and that charge may not be stable. HSE06 often makes so wide a gap too narrow, by a few tenths of an eV or, in the widest, by over 2 eV, so levels may lie further from one edge or both than is given, and one just inside the true gap may be missed.", "The search can miss holes that are trapped on separate anions, and the hybrid was given a further start for them only where its notes say so, on one choice of atoms. So a state with several holes may lie lower than any here, by some tenths of an eV or more, which would move or add levels on the valence band's side."], "on DD-RSH-CAM": ["Our DFT code then relaxed the perfect cell and 15 of the defect's structures in DD-RSH-CAM, on the same lattice. The perfect cell's atoms moved by up to 0.01 Å, which gained 0.01 eV, and the defect's structures were given the same moves beforehand. The valence-band top and the gap of 6.00 eV are DD-RSH-CAM's by our DFT code for the crystal's own cell, whose atoms were relaxed likewise, but on a k-mesh and with its symmetry kept. That hardly changed the gap. DD-RSH-CAM's share of exact exchange falls from 100% at short range to 22% at long range, which is the inverse of the crystal's electronic permittivity, and is half way between at 0.3 Å.", "At each structure's end our DFT code searched for a lower electronic state, with the net spin free. The atoms were held in that search, so it can miss a state that is lower only once they have moved. At a charge of +3 the state that counts is that search's, with opposed moments and no net spin, and lies 1.66 eV below the state with no net spin from which the search began, which is part of its gain on relaxing. At a charge of −3 the state that counts is that search's, with opposed moments and no net spin, and lies 0.54 eV below the state with no net spin from which the search began, which is part of its gain on relaxing.", "At a charge of +1 the defect was also relaxed from the structure and spin that it has in HSE06, which gave no clearly lower state that it holds tightly. At a charge of −3 the defect was also relaxed from the structure and spin that it has in HSE06, which gave no clearly lower state that it holds tightly.", "With r²SCAN, VASP also relaxed the states that are stable or nearly so in a larger supercell, of 128 atoms whose images lie 11.9 Å apart, and corrected them likewise. That changed their energies by +0.04 eV at +4, +0.11 eV at +3, −0.03 eV at +2, 0.00 eV at +1, −0.02 eV at 0, +0.02 eV at −1, +0.30 eV at −2 and +0.28 eV at −3. DD-RSH-CAM wasn't run in that cell, and its energies at those charges are given the same changes. A still larger cell might move a level by up to as much again, either way. Any other charge takes the change of the nearest one that was repeated.", "As the Fermi level rises through the gap, the defect's charge goes from +4 to +1, then 0, then −1. (+4/+1) lies 0.57 eV above the valence-band top and 5.43 eV below the conduction-band bottom. It takes more than one electron at once (negative U), and there the charge +3 lies 0.00 eV higher and +2 lies 0.25 eV higher. (+1/0) lies 0.74 eV above the valence-band top and 5.27 eV below the conduction-band bottom. (0/−1) lies 2.10 eV above the valence-band top and 3.91 eV below the conduction-band bottom.", "Counting from the valence-band top, the study from r²SCAN's energies, in HSE06's gap of 5.3 eV, has (+2/+1) at 0.40 eV; (+1/0) at 0.81 eV; (0/−1) at 2.48 eV; (−1/−2) at 4.46 eV; (−2/−3) at 5.31 eV.", "At a charge of −1, with two unpaired electrons and 92% of the atoms' spin on one Ni, it has 4 N at 2.02 to 2.14 Å, where Al had 4 N at 1.87 to 1.96 Å. At a charge of 0, with three unpaired electrons and 76% of the atoms' spin on one Ni, it has 4 N at 1.90 to 2.01 Å, where Al had 4 N at 1.87 to 1.96 Å. At a charge of +1, with two unpaired electrons and 58% of the atoms' spin on one Ni, it has 4 N at 1.85 to 2.19 Å, where Al had 4 N at 1.87 to 1.96 Å (of which 1 N is now 2.88 Å away), and lies 0.6 Å off the site. At a charge of +4, with one unpaired electron and 65% of the atoms' spin on one Ni, it has 4 N at 1.88 to 2.13 Å, where Al had 4 N at 1.87 to 1.96 Å (of which 1 N is now 2.89 Å away), and lies 0.8 Å off the site, and one N atom has moved 2.0 Å off its site, and two N have formed a bond of 1.16 Å.", "The defect's own relaxation in DD-RSH-CAM gained 1.11 eV at +5, 1.05 eV at +4, 2.05 eV at +3, 0.56 eV at +2, 0.29 eV at +1, 0.02 eV at 0, 0.04 eV at −1, 0.07 eV at −2 and 0.75 eV at −3.", "At a charge of 0 the defect can capture an electron from the conduction-band bottom, which frees 3.91 eV. The atoms then move, by 1.1 amu^½ Å in mass-weighted distance, and give 0.85 eV to phonons, so the emission peaks at 3.06 eV. Of that relaxation, 0.25 eV is the correction for the cell's size, mostly for the ions' polarisation beyond it. The motion and its forces are only those within the cell. By the forces that set off that motion, the phonons' mean energy is 84 meV, and so the Huang–Rhys factor is 10. That makes the band 0.63 eV wide at half its height in the cold, and 0.66 eV at 300 K. The two states' parabolas cross 2.7 eV up, which is the classical barrier to capture without light. Any error in DD-RSH-CAM's gap passes into these energies. Stiff modes rule the phonons' mean energy, so the Huang–Rhys factor is a lower bound. This isn't the light of a transition within Ni's own d or f shells, which wasn't calculated. This hybrid's light, as it's calculated here, wasn't checked against measurement.", "Where Ni has a partly filled d or f shell, its levels are less sure, since its starting structures and spins come from semilocal functionals, and a hybrid too can misplace such a shell.", "In the study in r²SCAN, the last hole at a charge of +4 is bound hardly more deeply, if at all, than one that traps itself in the perfect crystal, which gains 0.40 eV with its self-interaction avoided. So it may belong or pass to the host, and that charge may not be stable.", "The search can miss holes that are trapped on separate anions, and the hybrid was given a further start for them only where its notes say so, on one choice of atoms. So a state with several holes may lie lower than any here, by some tenths of an eV or more, which would move or add levels on the valence band's side."]}, "run_times": ["HSE06 single point, with a search for lower states, in our DFT code, 2 runs (64 atoms): 113 to 482 s each on 8 vCPUs (AMD EPYC, Intel Xeon).", "HSE06 relaxation, with a search for lower states, in our DFT code, 17 runs (64 atoms): 65 to 2,329 s each on 8 vCPUs (AMD EPYC, Intel Xeon).", "HSE06 band edges of the host in our DFT code (16 atoms): 15 s on 16 vCPUs (AMD EPYC).", "HSE06 relaxation of the host's own cell in our DFT code (16 atoms): 73 s on 8 vCPUs (Intel Xeon).", "HSE06 band edges of the host in our DFT code (16 atoms): 43 s on 8 vCPUs (AMD EPYC).", "DD-RSH-CAM single point, with a search for lower states, in our DFT code, 2 runs (64 atoms): 198 to 1,081 s each on 8 vCPUs (AMD EPYC, Intel Xeon).", "DD-RSH-CAM relaxation, with a search for lower states, in our DFT code, 16 runs (64 atoms): 95 to 4,602 s each on 8 vCPUs (AMD EPYC, Intel Xeon).", "DD-RSH-CAM band edges of the host in our DFT code (16 atoms): 23 s on 16 vCPUs (AMD EPYC).", "DD-RSH-CAM relaxation of the host's own cell in our DFT code (16 atoms): 127 s on 8 vCPUs (Intel Xeon).", "DD-RSH-CAM band edges of the host in our DFT code (16 atoms): 192 s on 8 vCPUs (Intel Xeon).", "HSE06 single point of a reference in our DFT code, 2 runs (1 atoms): 12 to 205 s each on 8 vCPUs (AMD EPYC, Intel Xeon).", "r²SCAN single point, with a search for lower states, in our DFT code, 7 runs (64 atoms): 20 to 145 s each on 8 vCPUs (AMD EPYC, Intel Xeon).", "r²SCAN single point of a reference in our DFT code, 2 runs (1 atoms): 3 to 12 s each on 8 vCPUs (AMD EPYC, Intel Xeon).", "G₀W₀ of the host in our DFT code (16 atoms): 19 s on 16 vCPUs (AMD EPYC).", "G₀W₀ of a doped supercell in our DFT code (64 atoms): 167 s on 16 vCPUs (Intel Xeon)."]}